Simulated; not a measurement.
{"formula": "Ca4Pd2Cu", "space_group": "Cm", "property": "plasma frequency and Fermi velocity", "method": {"name": "r²SCAN", "program": "The DFT code and BoltzTraP2 26.3.1", "known_error": "In our tests on 28 metals, its plasma frequencies missed the measured ones by 13% in the median and were mostly too high, most of all in the magnets Fe and FeSn, at 1.7 and 2.6 times the measured."}, "notes": ["BoltzTraP2 interpolated the bands from 462 irreducible k-points. The sums over the Fermi surface are at 300 K, without spin–orbit coupling. The plasma frequency is Drude's, unscreened. All electrons are taken to have one mean free path λ, which isn't calculated. Correlations that make electrons heavier are left out."], "values": {"plasma_frequency_eV": 2.78, "rms_fermi_velocity_1e5_m_per_s": 4.54, "resistivity_times_mean_free_path_1e-16_ohm_m2": 31.1, "lowest_plasma_frequency_eV": 2.45, "highest_plasma_frequency_eV": 3.15, "resistivity_times_mean_free_path_along_best_axis_1e-16_ohm_m2": 25.3, "resistivity_times_mean_free_path_along_worst_axis_1e-16_ohm_m2": 38.7}, "structure": {"cell": {"a": 11.514, "b": 8.769, "c": 7.777, "beta": 109.47}, "sites": [["Ca", "2a", 0, 0, 0], ["Ca", "2a", 0.0055, 0, 0.5034], ["Ca", "2a", 0.4899, 0, 0.9903], ["Ca", "2a", 0.4992, 0, 0.5035], ["Ca", "4b", 0.2181, 0.2437, 0.8591], ["Ca", "4b", 0.2332, 0.2494, 0.36], ["Pd", "2a", 0.2808, 0, 0.6303], ["Pd", "2a", 0.2802, 0, 0.1448], ["Pd", "4b", 0.4346, 0.2587, 0.7167], ["Cu", "2a", 0.7792, 0, 0.1353], ["Cu", "2a", 0.7949, 0, 0.6475]], "relaxed_in": "r²SCAN", "starting_structure": "a calculated one from the Alexandria database"}, "ground_state": {"method": "r²SCAN", "program": "dft", "energy_above_hull_meV_per_atom": 60, "magnetic_order": "none"}, "notes_on_the_results": {"notes": ["The plasma frequency is 3.15 eV along [10−1], 2.71 at 23° from [101] and 2.45 along b, with a root mean square of 2.78. On their own k-mesh, these sums have 0.38 states per eV and atom at the Fermi level.", "The resistivity times λ is 25.3 × 10⁻¹⁶ Ω m² at 13° from a, 32.1 at 13° from the normal to the ab plane and 38.7 along b, with a harmonic mean of 31.1."]}, "run_times": {"this_property": ["r²SCAN single point with band energies, 5 runs (14 atoms, 144 k-points): from 33 s (bands at 152 k-points) to 81 s (bands at 320 k-points) on 16 vCPUs, summing to 4.9 min.", "BoltzTraP2, band interpolation and Boltzmann transport, 3 runs (14 atoms): from 4 s (5 bands, 70 irreducible k-points) to 4 s (6 bands, 462 irreducible k-points) on 4 vCPUs (Intel Xeon), summing to 12 s.", "Together these used 79 vCPU-minutes."]}}